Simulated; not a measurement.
{"formula": "PdSe2", "space_group": "Pbca", "property": "Seebeck coefficient against doping and temperature", "of": {"carriers": "electrons"}, "method": {"name": "Boltzmann equation at a constant relaxation time, on HSE06's bands with spin–orbit coupling, as our own script fitted them to its levels and r²SCAN's", "program": "The DFT code and BoltzTraP2 26.3.1", "known_error": "In our tests on five undoped semimetals at 300 K, it had the wrong sign in two, and missed the measured coefficients by 8 to 79 μV/K, while it gave another, Fe₂VAl, a false gap of about 1 eV. In our tests on 16 doped crystals with gaps under 1 eV in r²SCAN, it missed 66 measured coefficients by 20 μV/K in the median, and nine in ten by under 70."}, "notes": ["BoltzTraP2 interpolated the bands from 464 k-points that symmetry leaves distinct, and misses further points near the edges by about 2 meV.", "The undoped values hang on the gap, and the coefficient above all on the assumption that electrons and holes have the same relaxation time. At 300 K they hold only for a perfect crystal, since a real one's defects can outnumber so few carriers. At 300 K the coefficient can be tens of μV/K off, since the sums count no state over 18 kT from the Fermi level.", "Each mass is that of one parabolic band with as many electrons and the same conductivity or Seebeck coefficient. Those are of the electrons alone, and count the undoped crystal's own among them.", "The values without an axis are for grains of all orientations side by side.", "While one sign of carrier conducts, the coefficient depends on how the relaxation time changes with energy, and not on its length. The second set of values has scattering in proportion to the density of states, which in doped crystals missed measurements by more, nearly always falling short, and sometimes had the wrong sign.", "The highest power factor is sought among the dopings of 10¹⁷ to 10²¹ per cm³ that give the coefficient the carriers' own sign, and leave the Fermi level within 0.5 eV of the gap.", "Doping only moves the Fermi level in the static crystal's bands, which is crude at 10²¹ per cm³. Phonon drag and polarons are left out, and whether the crystal can be so doped or so heated isn't calculated.", "The remaining notes are on the crystal's structure and ground state.", "A real form can lie above another if it is made at high pressure or temperature. DFT can also misrank two forms, as r²SCAN puts rutile above anatase, and hcp Co above bcc."], "caution": "Some of these results are doubtful; see the notes after them.", "values": {"net_doping_per_cm3": [1e+18, 1e+19, 1e+20, 1e+21], "seebeck_coefficient_microvolt_per_K": {"300 K": [-487, -291, -119, -28], "600 K": [-494, -381, -195, -68], "900 K": [-130, -350, -250, -106]}, "seebeck_coefficient_with_scattering_by_density_of_states_microvolt_per_K": {"300 K": [-441, -246, -79, 7], "600 K": [-449, -326, -141, 2], "900 K": [-83, -286, -183, -19]}, "seebeck_coefficient_by_axis_microvolt_per_K": {"a": {"300 K": [-488, -292, -120, -18], "600 K": [-550, -380, -191, -57], "900 K": [-356, -401, -244, -98]}, "b": {"300 K": [-487, -291, -122, -34], "600 K": [-554, -386, -200, -71], "900 K": [-370, -413, -256, -104]}, "c": {"300 K": [-484, -288, -113, -30], "600 K": [-291, -371, -188, -81], "900 K": [218, -159, -249, -126]}}, "conductivity_over_relaxation_time_1e18_per_ohm_m_s": {"300 K": [0.077, 0.77, 7.3, 52], "600 K": [0.083, 0.71, 6.8, 49], "900 K": [0.43, 0.76, 6.0, 43]}, "conductivity_over_relaxation_time_by_axis_1e18_per_ohm_m_s": {"a": {"300 K": [0.082, 0.82, 7.9, 50], "600 K": [0.085, 0.76, 7.3, 47], "900 K": [0.33, 0.75, 6.2, 42]}, "b": {"300 K": [0.1, 1.0, 9.8, 81], "600 K": [0.11, 0.96, 9.4, 74], "900 K": [0.43, 0.99, 8.4, 63]}, "c": {"300 K": [0.046, 0.45, 4.2, 26], "600 K": [0.056, 0.4, 3.8, 26], "900 K": [0.52, 0.53, 3.3, 24]}}, "undoped_seebeck_coefficient_microvolt_per_K": {"300 K": -240, "600 K": -127, "900 K": -76}, "undoped_seebeck_coefficient_with_scattering_by_density_of_states_microvolt_per_K": {"300 K": -355, "600 K": -132, "900 K": -35}, "undoped_seebeck_coefficient_by_axis_microvolt_per_K": {"a": {"300 K": -909, "600 K": -485, "900 K": -330}, "b": {"300 K": -840, "600 K": -474, "900 K": -345}, "c": {"300 K": 537, "600 K": 327, "900 K": 258}}, "undoped_conductivity_over_relaxation_time_1e18_per_ohm_m_s": {"300 K": 6.2e-05, "600 K": 0.039, "900 K": 0.42}, "undoped_conductivity_over_relaxation_time_by_axis_1e18_per_ohm_m_s": {"a": {"300 K": 4.5e-05, "600 K": 0.029, "900 K": 0.3}, "b": {"300 K": 5.8e-05, "600 K": 0.037, "900 K": 0.4}, "c": {"300 K": 8.3e-05, "600 K": 0.051, "900 K": 0.55}}, "undoped_carriers_of_each_sign_per_cm3": {"300 K": 490000000000000.0, "600 K": 3.3e+17, "900 K": 3.8e+18}, "fermi_level_above_the_conduction_band_bottom_eV": {"300 K": [-0.08, -0.02, 0.07, 0.31], "600 K": [-0.22, -0.1, 0.04, 0.29], "900 K": [-0.28, -0.2, -0.02, 0.25]}, "conductivity_mass_in_electron_masses": {"300 K": [0.37, 0.37, 0.39, 0.54], "600 K": [0.4, 0.4, 0.41, 0.58], "900 K": [0.46, 0.46, 0.47, 0.66]}, "seebeck_mass_in_electron_masses": {"300 K": [0.95, 0.95, 0.96, 0.95], "600 K": [0.97, 0.97, 0.99, 1.2], "900 K": [1.0, 1.0, 1.1, 1.3]}, "highest_power_factor_over_relaxation_time_1e10_W_per_m_K2_s": {"300 K": 10, "600 K": 28, "900 K": 49}, "doping_at_that_power_factor_per_cm3": {"300 K": 9e+19, "600 K": 2e+20, "900 K": 5e+20}, "seebeck_coefficient_at_that_power_factor_microvolt_per_K": {"300 K": -124, "600 K": -141, "900 K": -139}, "gap_of_these_bands_eV": 0.57}, "structure": {"cell": {"a": 5.772, "b": 5.898, "c": 7.707}, "sites": [["Pd", "4a", 0, 0, 0], ["Se", "8c", 0.1116, 0.1186, 0.4063]], "relaxed_in": "r²SCAN+rVV10", "starting_structure": "a measured one from the Crystallography Open Database"}, "ground_state": {"method": "r²SCAN+rVV10", "program": "dft", "energy_above_hull_meV_per_atom": 9, "magnetic_order": "none"}, "notes_on_the_results": {"notes": ["The bands are r²SCAN's, corrected by a fit to HSE06's own levels at 38 k-points. Near the edges the fit misses a point that is left out of it by about 4 meV, on average.", "The bands have a gap of 0.57 eV, against next to no gap or overlap in r²SCAN with spin–orbit coupling. HSE06 was made self-consistent on a thin k-mesh, which can widen a narrow gap by about 0.05 eV.", "Within 0.3 eV of their bottom, the conduction bands have minima at a point near k = (0.36, 0.43, 0) (4 valleys). Here k is in the reciprocal axes of the conventional cell. Valleys with a barrier of under 15 meV between them count as one.", "If the real crystal has a gap, even HSE06 may leave it too narrow or closed, since the structure was relaxed without one, which can move the bonds that set it.", "The undoped crystal's own electrons and holes change the coefficient by 10 μV/K or more up to 10¹⁸ per cm³ at 600 K and up to 10¹⁹ at 900 K, and the second set's often at heavier doping and lower temperature too. Those values hang on the gap, and on giving electrons and holes the same relaxation time.", "The remaining notes are on the crystal's structure and ground state.", "The crystal lies 9 meV per atom above another structure of this formula, one built by analogy with a form of PtSe₂, in space group P-3m1.", "The ground state's bands, in r²SCAN+rVV10, touch or overlap only slightly, and that functional can close a real gap."]}, "run_times": {"this_property": ["r²SCAN single point, 2 runs (12 atoms): 6 s (36 k-points) and 16 s (150 k-points) on 4 vCPUs (Intel Xeon).", "r²SCAN single point (12 atoms, 350 k-points): 7 s on 16 vCPUs (AMD EPYC).", "r²SCAN single point with band energies, 2 runs (12 atoms, 200 k-points): 15 s (bands at 149 k-points) and 47 s (bands at 513 k-points) on 16 vCPUs.", "r²SCAN single point with band energies (12 atoms, 200 k-points, bands at 20 k-points): 27 s on 4 vCPUs (Intel Xeon).", "r²SCAN+SOC single point with band energies, 13 runs (12 atoms, 200 k-points): from 65 s (bands at 13 k-points) to 4.6 min (bands at 58 k-points) on 16 vCPUs, summing to 29 min.", "Gaussian-process model of a hybrid's correction to the bands, 3 runs: 2 to 3 s each on 4 vCPUs (Intel Xeon), summing to 7 s.", "HSE06+SOC single point with band energies, 5 runs (12 atoms, 3×3×3 k-mesh, bands at 6 k-points, light settings): 2.9 to 8.5 min each on 32 vCPUs, summing to 26 min.", "BoltzTraP2, band interpolation and Boltzmann transport (12 atoms, 8 bands, 464 irreducible k-points): 11 s on 4 vCPUs (Intel Xeon).", "BoltzTraP2, band interpolation and search for valleys (12 atoms, 8 bands, 464 irreducible k-points): 10 s on 4 vCPUs (Intel Xeon).", "Together these used 22 vCPU-hours."]}}